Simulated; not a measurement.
{"formula": "BaMg2Bi2", "space_group": "P-3m1", "property": "refractive index and optical absorption", "method": {"name": "r²SCAN+rVV10 by independent particles, moved to HSE06's gap, without excitons, local fields, phonons or spin–orbit coupling", "program": "dft", "known_error": "In our test on PbTe, whose gap spin–orbit coupling nearly closes, this method falsely made it a solar cell of 28% efficiency."}, "notes": ["The onsets share the error of HSE06's gap. In our tests on 56 compounds of Tl, Pb or Bi, HSE06 without spin–orbit coupling missed the measured gap by 0.5 eV on average, and was usually too wide.", "The remaining notes are on the crystal's structure and ground state.", "The ground state's two gaps alone don't show whether spin–orbit coupling has inverted the bands.", "Without spin–orbit coupling, the gap in r²SCAN+rVV10 of a compound of Pb, Bi or Po can be far wider than the real one, as it is in PbTe and Bi₂Te₃.", "With spin–orbit coupling a gap in r²SCAN+rVV10 is usually too narrow, unless the bands are inverted, so it needn't be nearer the real one than the gap without."], "caution": "Some of these results are doubtful; see the notes after them.", "values": {"refractive_index_at_long_wavelengths": 3.3, "electronic_permittivity": 10.9, "refractive_index_at_589_nm": 4.37, "refractive_index_at_589_nm_by_polarisation": {"across c": 4.22, "along c": 4.65}, "birefringence_at_long_wavelengths": 0.037, "birefringence_at_589_nm": 0.429, "abbe_number": null, "onset_of_direct_absorption_at_1_per_μm_eV": 1.25, "onset_above_band_gap_eV": 0.12, "onset_of_direct_absorption_at_10_per_μm_eV": 1.93, "direct_absorption_at_589_nm_per_μm": 23, "efficiency_of_an_ideal_solar_cell_0.5_μm_thick_by_direct_absorption_percent": 29.0}, "structure": {"cell": {"a": 4.864, "c": 8.247}, "sites": [["Ba", "1a", 0, 0, 0], ["Mg", "2d", "1/3", "2/3", 0.3779], ["Bi", "2d", "1/3", "2/3", 0.7355]], "relaxed_in": "r²SCAN+rVV10", "starting_structure": "a measured one from the Crystallography Open Database"}, "ground_state": {"method": "r²SCAN+rVV10", "program": "dft", "energy_above_hull_meV_per_atom": 0, "magnetic_order": "none"}, "notes_on_the_results": {"notes": ["Spin–orbit coupling takes much of HSE06's gap, so this spectrum, which lacks it, may be far from the real one.", "Every transition is moved up by 0.02 eV, which makes the least direct gap 1.12 eV, as in HSE06. That is also its band gap.", "The transition across r²SCAN+rVV10's least direct gap, at Γ, is allowed: its Kane energy 2|p|²/m is 7.8 eV, as a mean over polarisations (12 across c and 0.00 along c). That is summed over the 2 transitions within about 0.03 eV of the lowest. Another strong transition lies only 0.09 eV higher, and isn't counted.", "The polarisations' onsets lie close together: their spread, from where one reaches 1 per μm to where all do, is 0.03 eV.", "Up to 8 eV, the mean ε₂, smoothed, has a peak of 16 at 2.8 eV.", "Light of 589 nm lies above the direct gap, so the index there is the real part of a complex one, which we haven't tested and which can change fast with the wavelength. The mean index doesn't rise from 656 nm to 486, where it is 4.35 and 4.29, so it has no Abbe number.", "Sunlight (AM1.5G) offers 43.7 mA/cm² above the band gap of 1.12 eV, of which a film 500 nm thick on a mirror, with no reflection at its front, absorbs 38.1. With only the radiative loss of a perfect absorber with that gap, a film's efficiency would be 29.0%.", "Spin–orbit coupling, which is left out, narrows the least direct gap by 0.64 eV, and may move the onsets by as much. A solar cell's efficiency could be far from this one.", "Spin–orbit coupling may invert these bands, which would make this spectrum's edge false."]}, "run_times": {"this_property": ["HSE06 single point with band energies (5 atoms, 144 k-points, bands at 2 k-points): 25 s on 16 vCPUs (AMD EPYC).", "r²SCAN+rVV10 single point with independent-particle optics, 2 runs (5 atoms, 144 k-points): 9 s (1 k-point for the optics, 14 empty bands) and 3.4 min (35 empty bands) on 4 vCPUs.", "Together these used 21 vCPU-minutes."]}}